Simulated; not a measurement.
{"formula": "C11H11ClN2O4", "space_group": "P2_1", "property": "band gap", "method": {"name": "HSE06, without phonons or spin–orbit coupling, but for the values that name the coupling", "program": "dft", "known_error": "In our tests on crystals of molecules or rare-gas atoms, HSE06's gap was 2 to 4.6 eV narrower than our G₀W₀'s and 3.8 narrower than one measured band gap, though 0.3 above one edge of absorption."}, "notes": ["Coordinates of k are in the reciprocal axes of the conventional cell."], "structure": {"cell": {"a": 9.061, "b": 4.678, "c": 12.879, "beta": 94.4}, "sites": [["C", "2a", 0.0409, 0, 0.118], ["C", "2a", 0.0978, 0.3342, 0.8568], ["C", "2a", 0.1507, 0.589, 0.5083], ["C", "2a", 0.1514, 0.5144, 0.7009], ["C", "2a", 0.1992, 0.5238, 0.4111], ["C", "2a", 0.2011, 0.4362, 0.5965], ["C", "2a", 0.2422, 0.5099, 0.8727], ["C", "2a", 0.3009, 0.3042, 0.4048], ["C", "2a", 0.2996, 0.2103, 0.5875], ["C", "2a", 0.3505, 0.1443, 0.4916], ["C", "2a", 0.3626, 0.3249, 0.9264], ["H", "2a", 0.073, 0.7627, 0.5154], ["H", "2a", 0.0733, 0.6947, 0.696], ["H", "2a", 0.1027, 0.1299, 0.8972], ["H", "2a", 0.1537, 0.6215, 0.1081], ["H", "2a", 0.1595, 0.6419, 0.3422], ["H", "2a", 0.226, 0.6987, 0.9204], ["H", "2a", 0.2552, 0.9401, 0.0925], ["H", "2a", 0.3346, 0.0812, 0.655], ["H", "2a", 0.4277, -0.0292, 0.4836], ["H", "2a", 0.4538, 0.2568, 0.7903], ["H", "2a", 0.4673, 0.56, 0.1025], ["O", "2a", 0.0405, 0.2634, 0.1141], ["O", "2a", 0.0882, 0.2739, 0.7474], ["O", "2a", 0.276, 0.5883, 0.7705], ["O", "2a", 0.3621, 0.2829, 0.0216], ["N", "2a", 0.16, 0.8386, 0.1067], ["N", "2a", 0.4585, 0.2063, 0.8665], ["Cl", "2a", 0.3709, 0.2279, 0.2861]], "relaxed_in": "r²SCAN+rVV10", "starting_structure": "a measured one from the Crystallography Open Database"}, "values": {"band_gap_eV": 4.94, "gap_type": "indirect", "valence_top_at": "zone-boundary point k = (0.5, 0.5, −0.5)", "conduction_bottom_at": "zone-boundary point k = (0, 0, 0.5)", "least_direct_gap_eV": 5.0, "least_direct_gap_at": "zone-boundary point k = (0.5, 0, −0.5)", "band_gap_with_spin_orbit_eV": 4.94}, "ground_state": {"method": "r²SCAN+rVV10", "program": "dft", "energy_above_hull_meV_per_atom": 255, "band_gap_eV": 3.75, "magnetic_order": "none"}, "notes_on_the_results": {"notes": ["Spin–orbit coupling doesn't change the gap in r²SCAN on this structure, and so is taken not to change HSE06's.", "The remaining notes are on the crystal's structure and ground state.", "Its volume ends 7% smaller than in the measured structure from which it began. The calculation leaves out thermal and zero-point expansion."]}, "run_times": {"this_property": ["HSE06 single point with band energies (58 atoms, 12 k-points, bands at 8 k-points): 2.0 min on 16 vCPUs (Intel Xeon).", "r²SCAN single point, 2 runs (58 atoms): 7 s (24 k-points) and 34 s (72 k-points) on 16 vCPUs.", "r²SCAN single point with band energies, 2 runs (58 atoms, 24 k-points): 32 s (bands at 29 k-points) and 40 s (bands at 55 k-points) on 16 vCPUs (Intel Xeon).", "r²SCAN+SOC single point with band energies (58 atoms, 24 k-points, with a search for the band edges over many further k-points): 1.7 min on 16 vCPUs (AMD EPYC).", "Together these used 90 vCPU-minutes.", "Of these, the runs added for a study of the band edges with spin–orbit coupling (methods run: r²SCAN, r²SCAN+SOC) used 58 vCPU-minutes.", "A calculation may also rest on runs that weren't added for it."]}}